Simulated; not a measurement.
{"formula": "HgZnSe2", "space_group": "Pmn2_1", "property": "Bader charges", "method": {"name": "r²SCAN+rVV10, with Bader's analysis of the density", "program": "our DFT code", "known_error": "In our tests on over 100 crystals, our DFT code's and VASP's mean charges of an element differed by 0.01 e in the median, and by about 0.3 e at most, in perchlorates, where our DFT code's match a calculation with all the electrons."}, "notes": ["Sites are numbered by element in the order of the structure's list, and are given only where an element's atoms differ by 0.05 e or more.", "A Bader charge is not an oxidation state: in a salt it's usually smaller, and in an alloy it also counts how the atoms share the space.", "Our own script averages the atoms' charges, and gives any maximum of the density on a bond between two like atoms of a non-metal or metalloid to those atoms.", "The values leave out spin–orbit coupling."], "caution": "The crystal's structure or ground state is in some doubt; see the notes after the results.", "structure": {"cell": {"a": 4.126, "b": 7.275, "c": 6.785}, "sites": [["Hg", "2a", 0, 0.0999, 0], ["Zn", "2a", 0, 0.4208, 0.4967], ["Se", "2a", 0, 0.1036, 0.6089], ["Se", "2a", 0, 0.4406, 0.134]], "relaxed_in": "r²SCAN+rVV10", "starting_structure": "a calculated one from the Alexandria database"}, "values": {"mean_charges_e": {"Hg": 0.44, "Zn": 0.84, "Se": -0.64}, "charges_of_unlike_sites_e": {"Se1": -0.55, "Se2": -0.72}, "mean_basin_volumes_Å3": {"Hg": 26.0, "Zn": 15.0, "Se": 30.4}}, "ground_state": {"method": "r²SCAN+rVV10", "program": "our DFT code", "energy_above_hull_meV_per_atom": 33, "magnetic_order": "none"}, "notes_on_the_results": {"notes": ["The remaining notes are on the crystal's structure and ground state.", "Another structure of this formula, one from Alexandria in space group I-42d, lies 17 meV per atom below the crystal.", "In r²SCAN+rVV10, a gap as narrow as this crystal's is often half the real one, or less."]}, "run_times": {"this_property": ["Our DFT code, r²SCAN+rVV10 single point with Bader charges (8 atoms, 180 k-points): 32 s on 4 vCPUs (AMD EPYC)."]}}